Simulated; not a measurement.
{"formula": "C12H12N2S2", "space_group": "P2_1/c", "property": "spin–orbit splittings at the band edges", "method": {"name": "r²SCAN with spin–orbit coupling", "program": "dft", "known_error": "In our tests on 11 semiconductors with no atom heavier than tellurium, r²SCAN's split-off energies were typically 5% under the measured ones (in Carrier and Wei, arXiv:cond-mat/0403409), while its gaps are usually too narrow, and its spin splittings have had only one test against measurement (Sakano et al., arXiv:1205.3005)."}, "notes": ["The bands, and so the gap, were made self-consistent with spin–orbit coupling, with no atom moved.", "The crystal has an inversion, which with time reversal keeps every level twofold, so no band's spins are split.", "Coordinates of k are in the reciprocal axes of the conventional cell.", "The remaining notes are on the crystal's structure and ground state.", "In a crystal of molecules, the gap in r²SCAN+rVV10 was typically 35 to 45% narrower than by G₀W₀ in our tests."], "structure": {"cell": {"a": 8.49, "b": 5.282, "c": 13.275, "beta": 112.74}, "sites": [["C", "4e", 0.0215, 0.0965, 0.4667], ["C", "4e", 0.0572, 0.5549, 0.643], ["C", "4e", 0.1001, 0.0381, 0.8477], ["C", "4e", 0.1814, 0.0936, 0.4612], ["C", "4e", 0.2227, 0.2212, 0.9003], ["C", "4e", 0.4364, 0.5307, 0.3173], ["H", "4e", 0.123, 0.6122, 0.2996], ["H", "4e", 0.1555, 0.0835, 0.1852], ["H", "4e", 0.2709, 0.5536, 1.0037], ["H", "4e", 0.3423, 0.5256, 0.2334], ["H", "4e", 0.4231, 0.7041, 0.358], ["H", "4e", 0.4355, 0.0228, 0.183], ["N", "4e", 0.0993, 0.7315, 0.5864], ["S", "4e", 0.4237, 0.2426, 0.8942]], "relaxed_in": "r²SCAN+rVV10", "starting_structure": "a measured one from the Crystallography Open Database"}, "values": {"r²SCAN_gap_without_the_coupling_eV": 2.92, "r²SCAN_gap_with_the_coupling_eV": 2.92, "valence_top_at": "zone-boundary point k = (0.5, 0.5, 0)", "conduction_bottom_at": "near k = (0.5, 0, −0.17)", "valence_spin_splitting_meV": 0, "valence_spin_splitting_coefficient_α_eV_Å": 0, "conduction_spin_splitting_meV": 0, "conduction_spin_splitting_coefficient_α_eV_Å": 0}, "ground_state": {"method": "r²SCAN+rVV10", "program": "dft", "energy_above_hull_meV_per_atom": 188, "magnetic_order": "none"}, "notes_on_the_results": {"notes": ["Without the coupling, neither edge is a threefold level that lies clear of the other bands, so no split-off energy is given."]}, "run_times": {"this_property": ["r²SCAN single point, 2 runs (56 atoms): 5 s (18 k-points) and 11 s (72 k-points) on 16 vCPUs (Intel Xeon).", "r²SCAN single point with band energies, 3 runs (56 atoms, 18 k-points): from 9 s (bands at 20 k-points) to 20 s (bands at 60 k-points) on 16 vCPUs (Intel Xeon), summing to 47 s.", "r²SCAN+SOC single point with band energies (56 atoms, 18 k-points, with a search for the band edges over many further k-points): 22 s on 16 vCPUs (Intel Xeon).", "Together these used 23 vCPU-minutes."]}}